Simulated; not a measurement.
{"formula": "Sc2Pd9Te", "space_group": "P4/mmm", "property": "orbital make-up of the electronic states", "method": {"name": "r²SCAN, with Löwdin's projections of the states", "program": "our DFT code", "known_error": "In our tests on 61 crystals, our DFT code and VASP agreed within 0.05 eV on a centre and 1 point on a share nine times in ten, but another choice of orbitals often changes a share by 10 to 60% of itself, and typically moves a centre by 0.1 eV, or by 0.3 for an early metal's d and 0.7 for a metal's p."}, "notes": ["Our DFT code projects the states on free atoms' orbitals, made orthogonal by Löwdin's method, and our own script averages over energy, so counts and shares are approximate.", "A shell's centre is the mean energy of the middle 80% of its filled states, over all its element's atoms, and its marks are the means around their 10% and 90% points. Its count includes its share of the bonds, so a formally empty shell has one too.", "Energies are from the Fermi level, and states are counted down to −12 eV, or −17 for Sc 3d, Te 5s and Te 5p. A shell may have gaps between its marks, so its centre is a mean and needn't be a level. Weight in a distant band can pull a mark far out, and the centre too.", "Densities of states are of both spins, and are converged to about 5%, except beside narrow peaks and in dips. Those at the Fermi level are averaged over about 0.1 eV, so beside a steep edge they take in its tail.", "The rest of the states lies in shells that aren't named, such as most elements' outer s, or in no orbital, as between the atoms. Most metals' empty p shells aren't projected on, so their neighbours' counts and shares take in part of that weight.", "The d shell of Sc is wide enough to take in part of the neighbours' states, so its weight in the filled states and at the Fermi level can be too high.", "These states are calculated without spin–orbit coupling, which would split Te 5p."], "structure": {"cell": {"a": 3.985, "c": 12.1}, "sites": [["Sc", "2g", 0, 0, 0.3387], ["Pd", "1c", 0.5, 0.5, 0], ["Pd", "2e", 0, 0.5, 0.5], ["Pd", "2h", 0.5, 0.5, 0.3347], ["Pd", "4i", 0, 0.5, 0.1718], ["Te", "1a", 0, 0, 0]], "relaxed_in": "r²SCAN", "starting_structure": "a calculated one from the Alexandria database"}, "values": {"filled_shells": {"Sc 3d": {"electrons_per_atom": 1.7, "centre_eV": -2.66, "lower_mark_eV": -4.5, "upper_mark_eV": -0.6}, "Pd 4d": {"electrons_per_atom": 9.3, "centre_eV": -2.76, "lower_mark_eV": -4.5, "upper_mark_eV": -1.0}, "Te 5s": {"electrons_per_atom": 1.8, "centre_eV": -12.38, "lower_mark_eV": -13.5, "upper_mark_eV": -3.4}, "Te 5p": {"electrons_per_atom": 3.8, "centre_eV": -5.26, "lower_mark_eV": -6.9, "upper_mark_eV": -1.0}}, "states_at_the_fermi_level_per_eV_per_atom": 0.54, "mean_states_per_eV_per_atom_in_ranges_from_the_fermi_level": {"−1.5 to 0 eV": 0.96, "−0.3 to 0 eV": 0.68, "0 to 0.3 eV": 0.41, "0 to 1.5 eV": 0.3}, "shares_at_the_fermi_level_percent": {"Pd 4d": 53, "Te 5p": 16, "Sc 3d": 11, "Te 5s": 1, "the rest": 20}, "states_at_the_fermi_level_per_eV_per_atom_of_its_element": {"Sc 3d": 0.35, "Pd 4d": 0.38, "Te 5s": 0.041, "Te 5p": 1.01}}, "ground_state": {"method": "r²SCAN", "program": "our DFT code", "energy_above_hull_meV_per_atom": 40, "magnetic_order": "none"}, "notes_on_the_results": {"notes": ["Within 1.5 eV of the Fermi level the density of states, per eV and atom and averaged over about 0.1 eV, is highest (1.68) at the lower end of that range. Within 1.5 eV of the Fermi level it is lowest (0.15) at the upper end of that range."]}, "run_times": {"this_property": ["Our DFT code, r²SCAN single point with density of states (12 atoms, 243 k-points, 1,734-point k-mesh for the density of states): 24 s on 16 vCPUs (AMD EPYC)."]}}